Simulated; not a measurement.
{"formula": "LuAg2", "space_group": "I4/mmm", "property": "relaxed structure and ground state", "method": {"name": "rVV10", "program": "VASP 6.6.1", "in_general": "The crystal is relaxed with density functional theory in VASP, a plane-wave PAW code, using rVV10, a nonlocal van der Waals functional, with spin. DFT starts from a learned potential's guess (PET-MAD or PET-OMat) where that lies near the starting structure, and from the starting structure too where the guess goes far. A few collinear magnetic orders are tried wherever a moment survives, and the relaxation keeps the starting symmetry unless such an order lowers it. All this is at 0 K, for perfectly ordered crystals, without zero-point energy, spin–orbit coupling or a Hubbard U. VASP gives the energies, forces and stresses, and our own optimiser moves the atoms and the cell, with the stress corrected for the finite cutoff."}, "structure": {"cell": {"a": 3.685, "c": 9.231}, "sites": [["Lu", "2a", 0, 0, 0], ["Ag", "4e", 0, 0, 0.3316]], "relaxed_in": "rVV10", "starting_structure": "a calculated one from the Materials Project", "before_relaxation": {"space_group": "I4/mmm", "cell": {"a": 3.638, "c": 9.055}, "sites": [["Lu", "2a", 0, 0, 0], ["Ag", "4e", 0, 0, 0.3316]]}}, "values": {"volume_Å3_per_atom": 20.89, "density_g_per_cm3": 10.35, "formation_energy_eV_per_atom": -0.325, "band_gap_eV": 0.0, "magnetic_order": "none"}, "notes_on_the_results": {"notes": ["Relaxed LuAg₂: space group I4/mmm, 3 atoms in the primitive cell, 20.89 Å³ per atom, 10.35 g/cm³", "Neighbours: Lu has 10 Ag (8 at 3.03 and 2 at 3.06 Å). Ag has 5 Ag (4 at 3.01 and 1 at 3.11 Å) and 5 Lu (4 at 3.03 and 1 at 3.06 Å). The shortest Lu–Lu distance is 3.68 Å.", "Formation energy: −0.325 eV per atom, from hcp Lu (space group P6_3/mmc) and fcc Ag (space group Fm-3m).", "Magnetism: no moments. No lower state came from starting with parallel spins.", "Band gap (rVV10): none, so it is a metal. The density of states at the Fermi level, averaged over about 0.1 eV, is 0.37 per eV per atom."]}, "run_times": {"this_calculation": ["VASP, rVV10 single point, 3 runs (3 atoms, light settings): from 25 s (400 k-points) to 46 s (400 k-points, spin-polarised) on 16 vCPUs (AMD EPYC), summing to 1.7 min.", "The learned potential PET-OMat, finite-difference Hessian to precondition DFT's relaxation, 2 runs (3 atoms): 8 to 10 s each on 4 vCPUs (Intel Xeon).", "VASP, rVV10 relaxation, 2 runs (3 atoms): 88 s (288 k-points, 3 steps) and 4.3 min (1,600 k-points, 4 steps) on 16 vCPUs.", "VASP, rVV10 single point with band energies (3 atoms, 864 k-points, bands at 153 k-points): 72 s on 16 vCPUs (AMD EPYC).", "Together these used 2.3 vCPU-hours."]}}